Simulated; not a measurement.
{"formula": "Sr4Pd5P5", "space_group": "Cmcm", "property": "surface energy and work function", "of": {"face": "(0 0 1)", "terminations": ["Sr3Pd (out of Sr4Pd), with Pd4P5 at 2.15 Å beneath it as cut", "Sr (out of Sr4Pd), with Pd4P5 at 2.12 Å, Sr4Pd at 4.29 Å and Pd4P5 at 6.45 Å beneath it as cut"]}, "method": {"name": "r²SCAN on a slab", "program": "dft", "known_error": "In our r²SCAN tests, work functions were 0.2 eV too low on average and up to 0.7 (37 faces of 16 crystals), and five elements' mean surface energies within 21% of measurement; compounds' are untested."}, "notes": ["The surface stress is rough: in our test on one face of a metal, it went from 0.8 to 1.9 N/m with the mesh and the thickness.", "The cut shares one plane's atoms unevenly between the two sides, and a face that ends in a whole plane can have very different values.", "The cut breaks 21.3 Sr–P (3.21 to 3.27 Å), 9.1 Sr–Pd (3.17 to 3.24 Å), 3.0 Pd–P (2.54 to 2.56 Å) and 3.0 Pd–Pd (3.00 Å) bonds per nm², for the two new faces together.", "The slab's two sides differ, so its energy and stress are their means, and any pair of numbers is in the order of the terminations.", "The slab is bare and stoichiometric. A learned potential (PET-OMat) chose its cut and starting positions, from which r²SCAN relaxed it, with its middle held. A reconstruction may have been missed, and no other thickness was tried."], "values": {"mean_surface_energy_J_per_m2": 1.19, "work_function_eV": [2.75, 2.89], "mean_tensile_surface_stress_averaged_over_directions_N_per_m": 0.8, "outer_atoms_move_out_from_slab_middle_A": [{"Sr": -0.12, "Pd": -0.3}, {"Sr": -0.27}]}, "structure": {"cell": {"a": 4.175, "b": 31.469, "c": 8.645}, "sites": [["Sr", "8f", 0, 0.1936, 0.0043], ["Sr", "8f", 0, 0.4208, -0.0006], ["Pd", "4a", 0, 0, 0], ["Pd", "4c", 0, 0.1183, 0.25], ["Pd", "4c", 0, 0.5, 0.25], ["Pd", "4c", 0, 0.7337, 0.25], ["Pd", "4c", 0, 0.8801, 0.25], ["P", "4c", 0, 0.0424, 0.25], ["P", "4c", 0, 0.2711, 0.25], ["P", "4c", 0, 0.3431, 0.25], ["P", "4c", 0, 0.6562, 0.25], ["P", "4c", 0, 0.9565, 0.25]], "relaxed_in": "r²SCAN", "starting_structure": "a measured one from the Crystallography Open Database", "slab": {"atoms": 56, "thickness_A": 17.3, "surface_cell": {"a": 4.17, "b": 15.87, "gamma": 97.6}}}, "ground_state": {"method": "r²SCAN", "program": "dft", "energy_above_hull_meV_per_atom": 0, "magnetic_order": "none"}, "notes_on_the_results": {"notes": ["Another cut of this face gives 1.31 J/m², as the mean of its two sides."]}, "run_times": {"this_property": ["The learned potential PET-OMat, first guess at the structure, which DFT may not use (28 atoms): 13 s on 4 vCPUs (Intel Xeon).", "The learned potential PET-OMat, screening and relaxations of candidate slabs, 4 runs: from 32 s (at most 112 atoms, 1 face) to 7.4 min (at most 112 atoms, 13 faces) on 16 vCPUs, summing to 11 min.", "r²SCAN relaxation in a fixed cell, 4 runs (cell with vacuum): from 35 s (28 atoms, 45 k-points, 4 steps) to 6.5 min (56 atoms, 27 k-points, 6 steps) on 16 vCPUs, summing to 15 min.", "r²SCAN single point, 7 runs: from 50 s (28 atoms, 91 k-points, cell with vacuum) to 5.6 min (112 atoms, 15 k-points, cell with vacuum) on 16 vCPUs (Intel Xeon), summing to 21 min.", "Together these used 12 vCPU-hours.", "These runs were for 4 cuts of its faces together."]}}